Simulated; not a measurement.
{"formula": "C8H16F4O2Te", "space_group": "P-1", "property": "effective masses", "method": {"name": "r²SCAN+rVV10 without spin–orbit coupling or phonons, as the bare bands' conductivity masses, averaged over each edge's carriers at 300 K", "program": "The DFT code and BoltzTraP2 26.3.1"}, "notes": ["A carrier's mass is the harmonic mean over directions.", "The distance to the next band is the least at one k-point, among the states within 0.1 eV of the edge.", "A density-of-states mass gives the effective density of states at 300 K, and can lie under the conductivity mass where a band isn't parabolic.", "Spin–orbit coupling on its heavy atoms can change the masses markedly.", "Values are capped at 50 mₑ. A heavier mass is only rough, and the interpolation's noise can make it far too light.", "Coordinates of k are in the reciprocal axes of the conventional cell.", "The remaining notes are on the crystal's structure and ground state.", "In a crystal of molecules, the gap in r²SCAN+rVV10 was typically 35 to 45% narrower than by G₀W₀ in our tests.", "With spin–orbit coupling a gap in r²SCAN+rVV10 is usually too narrow, so it needn't be nearer the real one than the gap without."], "structure": {"cell": {"a": 6.655, "b": 8.971, "c": 10.247, "alpha": 109.12, "beta": 99.54, "gamma": 103.15}, "sites": [["C", "2i", 0.0547, 0.2003, 0.4204], ["C", "2i", 0.0599, 0.3863, 0.6535], ["C", "2i", 0.0926, 0.7533, 0.4808], ["C", "2i", 0.2167, 0.8875, 0.1677], ["C", "2i", 0.237, 0.8124, 0.0161], ["C", "2i", 0.2798, 0.3063, 0.5136], ["C", "2i", 0.4155, 0.8774, 0.2595], ["C", "2i", 0.4176, 0.0892, 0.8199], ["H", "2i", 0.0191, 0.3918, 0.7532], ["H", "2i", 0.0191, 0.227, 0.3241], ["H", "2i", 0.0392, 0.0687, 0.3868], ["H", "2i", 0.0772, 0.507, 0.6444], ["H", "2i", 0.0673, 0.8197, 0.1796], ["H", "2i", 0.1651, 0.8583, 0.4547], ["H", "2i", 0.1547, 0.6793, 0.9662], ["H", "2i", 0.1835, 0.8742, 0.9478], ["H", "2i", 0.221, 1.0161, 0.193], ["H", "2i", 0.2207, 0.7149, 0.5283], ["H", "2i", 0.2916, 0.1465, 0.8068], ["H", "2i", 0.332, 0.4189, 0.4924], ["H", "2i", 0.4014, 0.2431, 0.5042], ["H", "2i", 0.3487, 0.9568, 0.7926], ["H", "2i", 0.3903, 0.7545, 0.2635], ["H", "2i", 0.4632, 0.9692, 0.3688], ["O", "2i", 0.2614, 0.3516, 0.6588], ["O", "2i", 0.4654, 0.8373, 0.0298], ["Te", "2i", 0.4459, 0.3809, 0.14], ["F", "2i", 0.2009, 0.1948, 0.0683], ["F", "2i", 0.2734, 0.4437, 0.9987], ["F", "2i", 0.2935, 0.4824, 0.2664], ["F", "2i", 0.476, 0.7161, 0.7199]], "relaxed_in": "r²SCAN+rVV10", "starting_structure": "a measured one from the Crystallography Open Database"}, "values": {"electron_mass_mₑ": 11, "electron_masses_by_direction_mₑ": {"at 2° from a": 5.6, "at 15° from the normal to the ab plane": 13, "at 21° from b": "over 50"}, "electron_density_of_states_mass_mₑ": 7.9, "effective_density_of_conduction_states_at_300_K_per_cm3": 5.6e+20, "conduction_bottom_at": "zone-boundary point k = (0.5, 0, −0.5)", "distance_to_the_next_conduction_band_eV": 0.0, "hole_mass_mₑ": 3.6, "hole_masses_by_direction_mₑ": {"at 18° from the normal to the ab plane": 2.1, "at 17° from b": 3.9, "at 15° from a": 11}, "hole_density_of_states_mass_mₑ": 3.6, "effective_density_of_valence_states_at_300_K_per_cm3": 1.7e+20, "valence_top_at": "Γ", "distance_to_the_next_valence_band_eV": 0.17}, "ground_state": {"method": "r²SCAN+rVV10", "program": "dft", "energy_above_hull_meV_per_atom": 155, "magnetic_order": "none"}, "notes_on_the_results": {"notes": ["Electrons, whose edge lies at the zone-boundary point k = (0.5, 0, −0.5): 5.56 mₑ at 2° from a, 12.6 at 15° from the normal to the ab plane and 52 at 21° from b, with a harmonic mean of 10.8. Their density-of-states mass, with all bands and valleys, is 7.90 mₑ. At the edge's own wavevector, the next band lies 0.08 eV higher. Among the states within 0.1 eV of the edge, that vertical distance falls to zero.", "The remaining notes are on the crystal's structure and ground state.", "Its volume ends 9% smaller than in the measured structure from which it began. The calculation leaves out thermal and zero-point expansion."], "on_the_method": {"known_error": "We have no test on crystals of molecules or on bands as narrow as its electrons' and holes', whose masses depend strongly on the functional, and whose real carriers often hop as small polarons."}}, "run_times": {"this_property": ["r²SCAN+rVV10 single point with band energies, 4 runs (62 atoms, 24 k-points): from 17 s (bands at 62 k-points) to 96 s (bands at 320 k-points) on 16 vCPUs, summing to 3.8 min.", "BoltzTraP2, band interpolation and Boltzmann transport (62 atoms, 5 bands, 328 irreducible k-points): 2 s on 4 vCPUs (Intel Xeon).", "Together these used 60 vCPU-minutes."]}}